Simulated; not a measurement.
{"material": "Pmmn Cu₃Sn(100) on P4/mmm MnPd(101)", "family": "joints between two conductors", "design": {"substrate": "MnPd", "film": "Cu3Sn", "fit": 1}, "method": "One abrupt interface between two stoichiometric slabs in vacuum, at 0 K, with the film strained to the substrate. Indices are on the axes of each space group's standard setting. Each crystal was relaxed beforehand in r²SCAN+rVV10 in VASP. The learned potential PET-MAD ranked its faces and endings, and with D3 chose the arrangement, and but for magnetic metals and some other magnets set the film's thinning and inner displacements and each slab's far face, which DFT holds as they are. r²SCAN+rVV10 in our DFT code (PAW, 480 eV, dipole correction) relaxed up to 6 Å on each side of the interface, and the same atoms of each slab alone, for up to three pairs of endings. The values are those of the pair with the highest work of separation less the cost of its two cuts, which is the potential's less what the bare slabs gain in DFT.", "check_against_measurements": {"summary": "The works were compared with published values for 30 pairs. The 6 pairs of solid elements, whose values rest on estimated surface energies, were 0.27 J/m² off (root mean square), but the 24 of a metal on a carbide, nitride or boride, mostly measured as liquid drops and then raised by 28% (the median by which the solid metals' calculated surface energies exceed their liquids' measured surface tensions), were 1.3 J/m² too high on average, and their differences hardly beat predicting none (1.15 against 1.26 J/m²). The work functions of 41 faces, nearly all of elements, were 0.31 eV off, and 0.11 eV too low on average. Works between other compounds, and the distance, are unchecked. About a fifth of the library was added after this comparison: most of its magnets, ordered alloys and semimetals, every crystal of over 24 atoms, and those with Pr, Nd or a noble gas.", "properties": {"work of separation": {"bar": "missed, with an error in a change of 1.18 J/m², against a bar of 0.45 and 1.44 for predicting no change", "least_change_taken_as_resolved": "1.45 J/m²"}, "contact potential": {"bar": "missed, with an error in a change of 0.41 eV, against a bar of 0.30 and 0.82 for predicting no change", "least_change_taken_as_resolved": "0.45 eV"}}}, "warnings": ["r²SCAN often makes a magnetic metal's moments too large, as it may MnPd's.", "Nothing tests how far the two crystals would react in time, or whether this interface could be grown. Other faces, endings or oxygen contents can give very different values."], "substrate": {"formula": "MnPd", "space_group": "P4/mmm", "lattice_lengths_A": [2.842, 2.842, 3.6], "face": "(101)", "cells_in_the_ending": 1, "outer_planes_before_relaxing": "Mn₂Pd₂, Mn₂Pd₂ at 2.2 Å", "on_the_relaxed_bare_face": "each element's outermost atom lies at a depth of 0.0 Å for Mn and 0.1 Å for Pd", "bare_work_function_eV": 4.76}, "film": {"formula": "Cu3Sn", "space_group": "Pmmn", "lattice_lengths_A": [4.282, 5.459, 4.757], "face": "(100)", "cells_in_the_ending": 1, "outer_planes_before_relaxing": "Cu₃Sn, Cu₃Sn at 2.1 Å", "on_the_relaxed_bare_face": "each element's outermost atom lies at a depth of 0.0 Å for Sn and 0.3 Å for Cu", "note": "The lattice lengths are the unstrained crystal's, and the bare levels the strained film's.", "bare_work_function_eV": 4.72}, "fit": "2 cells of Cu₃Sn(100) on 2 of MnPd(101), with [010] along [1-1-1], in 52.1 Å² and 96 atoms; the film is strained by +3.6% and −3.2% in the plane and +0.1% along its normal", "values": {"work_of_separation_J_per_m2": 2.84, "shortest_distance_across_A": 2.68, "contact_potential_eV": -0.04}, "standard_errors": {}, "definitions": {"work_of_separation_J_per_m2": "The energy to part the interface into two relaxed slabs, with the film still strained.", "shortest_distance_across_A": "The shortest distance between an atom of the substrate and one of the film.", "contact_potential_eV": "The film's work function less the substrate's, on the bare faces that join."}, "search": ["the learned potential PET-MAD, with D3's dispersion, relaxed 32 placings, and has a work of separation of 3.78 J/m² for this one", "MnPd ends, before relaxing and in one cell of its face, in Mn₂Pd₂, Mn₂Pd₂ at 2.2 Å", "Cu₃Sn ends, before relaxing and in one cell of its face, in Cu₃Sn, Cu₃Sn at 2.1 Å", "MnPd's (101) is (111) on the fcc-like axes that are often used for it", "the potential has no spin, and was given V in place of Mn", "in the search, magnetic MnPd kept its bulk's structure throughout"], "other_endings": [], "bonding": "shortest distance across 2.68 Å (Cu–Mn, the film's atom first); contacts within 1.17 times their covalent radii and 0.7 Å of both atoms' shortest: Cu–Mn 17.3 per nm² at 2.68–2.78 Å, Cu–Pd 17.3 per nm² at 2.69–2.75 Å, Sn–Pd 5.8 per nm² at 2.74–2.81 Å, Sn–Mn 5.8 per nm² at 2.84–2.89 Å", "magnetism": ["bulk MnPd is antiferromagnetic, with 4.1 µB on Mn, which came lowest from 6 collinear starts in VASP's r²SCAN before it was relaxed, by 89 meV for each magnetic atom; longer and non-collinear orders weren't tried, and the real crystal's may differ", "in our DFT code's spheres, which differ from VASP's, its magnetic atoms nearest the interface have 4.1 µB on Mn, against 4.2 µB on Mn at the bare face; inside the slab they have 4.1 µB on Mn", "MnPd's cells are counted as magnetic ones, and its slab's moments needn't cancel", "with spins started as in the bulk, the joined cell has −0.1 µB, and its parts 0.0"], "moments_of_the_structures_atoms_bohr_magnetons": [4.25, -0.0, -4.25, -0.0, 4.11, -0.0, -4.11, -0.0, 4.1, 0.0, -4.1, 0.0, 4.09, 0.0, -4.09, 0.0, 4.08, 0.0, -4.07, 0.0, 4.06, 0.01, -4.07, -0.0, 4.25, -0.0, -4.25, -0.0, 4.11, -0.0, -4.11, -0.0, 4.1, 0.0, -4.1, -0.0, 4.09, 0.0, -4.09, -0.0, 4.07, 0.01, -4.08, 0.01, 4.06, -0.01, -4.13, 0.01, 0.0, 0.0, 0.0, 0.0, -0.0, 0.0, 0.0, -0.0, -0.0, 0.0, -0.0, 0.0, 0.0, 0.0, -0.0, 0.0, 0.0, 0.0, 0.0, 0.0, 0.0, 0.0, -0.01, -0.01, 0.0, -0.0, 0.0, 0.0, -0.0, 0.0, 0.0, 0.0, -0.0, 0.0, 0.0, -0.0, -0.0, 0.0, 0.0, 0.0, 0.0, 0.0, -0.0, -0.0, 0.01, -0.02, -0.0, 0.0], "structure": {"cell_A": [[5.395, 0.0, 0.0], [-0.592, 9.662, 0.0], [0.0, 0.0, 38.4]], "symbols": "Mn Pd Mn Pd Mn Pd Mn Pd Mn Pd Mn Pd Mn Pd Mn Pd Mn Pd Mn Pd Mn Pd Mn Pd Mn Pd Mn Pd Mn Pd Mn Pd Mn Pd Mn Pd Mn Pd Mn Pd Mn Pd Mn Pd Mn Pd Mn Pd Cu Cu Cu Sn Cu Cu Cu Sn Cu Cu Cu Sn Cu Cu Cu Sn Cu Cu Cu Sn Cu Cu Cu Sn Cu Cu Cu Sn Cu Cu Cu Sn Cu Cu Cu Sn Cu Cu Cu Sn Cu Cu Cu Sn Cu Cu Cu Sn", "substrate_atoms": 48, "positions_from_the_learned_potential_A": [[4.21, 2.61, 7.08], [3.01, 0.19, 7.08], [0.31, 0.19, 7.08], [1.51, 2.61, 7.08], [1.81, 1.12, 9.31], [3.01, 3.54, 9.31], [0.31, 3.54, 9.31], [4.51, 1.12, 9.31], [1.81, 4.46, 11.54], [0.61, 2.05, 11.54], [3.31, 2.05, 11.54], [4.51, 4.46, 11.54], [4.8, 2.98, 13.77], [3.6, 0.56, 13.77], [0.9, 0.56, 13.77], [2.11, 2.98, 13.77], [2.4, 1.49, 16.0], [3.6, 3.9, 16.0], [0.9, 3.9, 16.0], [5.1, 1.49, 16.0], [0.0, 0.0, 18.23], [1.2, 2.42, 18.23], [3.9, 2.42, 18.23], [2.7, 0.0, 18.23], [1.22, 7.44, 7.08], [0.02, 5.03, 7.08], [2.71, 5.03, 7.08], [3.92, 7.44, 7.08], [4.21, 5.95, 9.31], [0.02, 8.37, 9.31], [2.71, 8.37, 9.31], [1.51, 5.95, 9.31], [4.21, 9.3, 11.54], [3.01, 6.88, 11.54], [0.31, 6.88, 11.54], [1.51, 9.3, 11.54], [1.81, 7.81, 13.77], [0.61, 5.39, 13.77], [3.31, 5.39, 13.77], [4.51, 7.81, 13.77], [4.8, 6.32, 16.0], [0.61, 8.73, 16.0], [3.31, 8.73, 16.0], [2.11, 6.32, 16.0], [2.4, 4.83, 18.23], [3.6, 7.25, 18.23], [0.9, 7.25, 18.23], [-0.3, 4.83, 18.23], [3.91, 2.24, 30.98], [5.37, 0.03, 30.97], [2.58, 0.06, 31.0], [1.19, 2.44, 31.32], [0.66, 8.89, 28.92], [5.27, 1.57, 28.93], [2.48, 1.51, 28.94], [3.36, 8.78, 28.93], [3.88, 2.21, 26.82], [4.72, 9.66, 26.81], [2.57, 0.05, 26.81], [1.17, 2.43, 26.77], [0.66, 8.98, 24.68], [5.21, 1.54, 24.68], [2.56, 1.48, 24.67], [3.37, 8.77, 24.69], [3.88, 2.19, 22.56], [5.34, 0.01, 22.59], [2.56, 0.04, 22.55], [1.16, 2.43, 22.56], [0.68, 8.87, 20.38], [5.23, 1.55, 20.38], [2.48, 1.52, 20.4], [3.39, 8.79, 20.49], [3.61, 7.07, 30.98], [5.08, 4.86, 30.97], [2.28, 4.89, 31.0], [0.89, 7.27, 31.32], [0.96, 4.06, 28.92], [4.97, 6.4, 28.93], [2.18, 6.34, 28.94], [3.66, 3.95, 28.93], [3.58, 7.04, 26.82], [5.01, 4.83, 26.81], [2.27, 4.88, 26.81], [0.87, 7.26, 26.77], [0.95, 4.14, 24.68], [4.91, 6.36, 24.68], [2.27, 6.32, 24.68], [3.67, 3.93, 24.7], [3.58, 7.05, 22.55], [5.01, 4.83, 22.58], [2.26, 4.89, 22.57], [0.87, 7.25, 22.57], [1.01, 4.06, 20.4], [-0.39, 6.4, 20.39], [2.19, 6.33, 20.37], [3.7, 3.95, 20.52]], "relaxed_positions_A": [[4.21, 2.61, 7.08], [3.01, 0.19, 7.08], [0.31, 0.19, 7.08], [1.51, 2.61, 7.08], [1.81, 1.12, 9.31], [3.01, 3.54, 9.31], [0.31, 3.54, 9.31], [4.51, 1.12, 9.31], [1.81, 4.46, 11.54], [0.61, 2.05, 11.54], [3.31, 2.05, 11.54], [4.51, 4.46, 11.54], [4.79, 2.97, 13.76], [3.59, 0.55, 13.77], [0.9, 0.55, 13.76], [2.09, 2.97, 13.77], [2.39, 1.48, 16.02], [3.59, 3.89, 15.98], [0.89, 3.89, 16.02], [5.09, 1.48, 15.97], [0.04, 0.02, 18.18], [1.19, 2.41, 18.25], [3.9, 2.37, 18.19], [2.69, -0.02, 18.22], [1.22, 7.44, 7.08], [0.02, 5.03, 7.08], [2.71, 5.03, 7.08], [3.92, 7.44, 7.08], [4.21, 5.95, 9.31], [0.02, 8.37, 9.31], [2.71, 8.37, 9.31], [1.51, 5.95, 9.31], [4.21, 9.3, 11.54], [3.01, 6.88, 11.54], [0.31, 6.88, 11.54], [1.51, 9.3, 11.54], [1.8, 7.8, 13.76], [0.6, 5.38, 13.77], [3.3, 5.38, 13.76], [4.5, 7.8, 13.77], [4.8, 6.31, 16.02], [0.61, 8.72, 15.99], [3.31, 8.72, 16.02], [2.1, 6.31, 15.99], [2.36, 4.83, 18.18], [3.6, 7.21, 18.24], [0.91, 7.24, 18.26], [-0.32, 4.81, 18.23], [3.92, 2.24, 31.04], [5.38, 0.03, 31.02], [2.59, 0.06, 31.06], [1.2, 2.44, 31.38], [0.67, 8.89, 28.97], [5.28, 1.57, 28.99], [2.49, 1.51, 28.99], [3.37, 8.79, 28.99], [3.89, 2.21, 26.88], [4.73, 9.66, 26.87], [2.58, 0.06, 26.86], [1.18, 2.43, 26.83], [0.68, 8.98, 24.72], [5.22, 1.52, 24.72], [2.57, 1.48, 24.72], [3.4, 8.76, 24.74], [3.88, 2.18, 22.58], [5.33, -0.0, 22.59], [2.58, 0.05, 22.6], [1.16, 2.43, 22.59], [0.67, 8.89, 20.43], [5.25, 1.53, 20.41], [2.49, 1.51, 20.42], [3.37, 8.76, 20.49], [3.62, 7.07, 31.04], [5.09, 4.86, 31.02], [2.29, 4.89, 31.06], [0.9, 7.27, 31.38], [0.97, 4.06, 28.97], [4.98, 6.4, 28.99], [2.19, 6.34, 28.99], [3.67, 3.96, 28.99], [3.59, 7.05, 26.88], [5.02, 4.83, 26.87], [2.28, 4.89, 26.86], [0.88, 7.26, 26.83], [0.98, 4.14, 24.73], [4.92, 6.35, 24.73], [2.28, 6.31, 24.72], [3.7, 3.92, 24.74], [3.59, 7.03, 22.59], [5.05, 4.84, 22.62], [2.28, 4.88, 22.6], [0.87, 7.26, 22.59], [1.02, 4.05, 20.43], [-0.41, 6.38, 20.43], [2.2, 6.31, 20.43], [3.73, 3.95, 20.54]], "largest_force_eV_per_A": 0.07}, "run_times": ["structure search with the learned potential PET-MAD and D3 (96 atoms): 169 s on 16 vCPUs (AMD EPYC).", "r²SCAN+rVV10 relaxation of a slab in our DFT code, 3 runs (48 to 96 atoms): 81 to 1,153 s each on 16 vCPUs (AMD EPYC, Intel Xeon).", "r²SCAN+rVV10 single point of a slab in our DFT code (96 atoms): 607 s on 60 vCPUs (Intel Xeon).", "r²SCAN+rVV10 single point of a slab in our DFT code, 2 runs (48 atoms): 59 to 83 s each on 16 vCPUs (AMD EPYC)."]}